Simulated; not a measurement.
{"formula": "LiYbP4O12", "space_group": "C2/c", "property": "relaxed structure and formation energy", "method": {"name": "r²SCAN", "program": "dft", "known_error": "On oxides and halides in our tests, it missed measured formation enthalpies by 0.07 eV per atom and volumes by 1% on average."}, "notes": ["A learned potential took the relaxation's first steps, and DFT finished it. No distortion of lower symmetry was looked for, except any that an order of spins or orbitals brings, so the crystal may be unstable against one.", "The values with spin–orbit coupling rest on a further run, with no atom moved and the spins started along c. All the others leave it out.", "The hull is built from a list of measured and predicted phases of these elements, in the same method. Most of those were relaxed by a learned potential and then loosely by DFT, which in a few left the potential's cell as it was.", "A label such as P1 counts that element's sites, in the structure's order.", "The formation energy is relative to bcc Li, fcc Yb, black P (measured enthalpies usually start from red P or else from white P, which lies higher) and O₂ molecules.", "Our list of phases has no other structure of this formula, so none was compared.", "r²SCAN binds trivalent Yb too weakly, by about 0.6 eV for each Yb atom beyond its usual error, and divalent YbCl₂ by 0.4, in our tests against measurement. It also puts Yb's filled 4f levels too high, which narrows the gap of a compound of divalent Yb or closes it.", "Beside the open 4f shell of trivalent Ce, Eu or Yb, the gap in r²SCAN usually opens at the 4f levels, and was 4 to 8 times too narrow in our tests on five oxides.", "With spin–orbit coupling a gap in r²SCAN is usually too narrow, so it needn't be nearer the real one than the gap without.", "r²SCAN can choose the wrong magnetic order, or give one to a crystal that really has none."], "caution": "Some of these results are doubtful; see the notes after them.", "values": {"formation_energy_eV_per_atom": -2.59, "energy_above_hull_meV_per_atom": 0, "cohesive_energy_eV_per_atom": 5.44, "band_gap_eV": 1.08, "gap_is_direct": true, "least_direct_gap_eV": 1.08, "density_g_per_cm3": 3.78, "volume_Å3_per_atom": 12.11, "magnetic_order": "ferromagnetic", "kind_of_order_is_decided_in_this_method": false, "net_moment_μB_per_formula_unit": 1.0, "formation_energy_with_spin_orbit_eV_per_atom": -2.597, "band_gap_with_spin_orbit_eV": 0.84, "dimensions_of_bonding": 3, "is_polar": false, "nearest_neighbours_Å": {"P–O": 1.49, "Li–O": 1.96, "Yb–O": 2.24}, "neighbours": {"Li": "6 O (2 at 1.96, 2 at 1.97 and 2 at 2.67 Å)", "Yb": "8 O at 2.24 to 2.52 Å [distorted YbO₈ triangular dodecahedron]", "P1 and P2": "4 O at 1.49 to 1.60 Å", "O1 and O2": "1 P at 1.49 to 1.50 Å, 1 Li at 1.96 to 1.97 Å and 1 Yb at 2.37 to 2.52 Å", "O3 and O4": "1 P at 1.49 Å and 1 Yb at 2.24 to 2.31 Å", "O5": "2 P at 1.59 and 1.60 Å (130° apart) and 1 Li at 2.67 Å", "O6": "2 P at 1.58 and 1.60 Å (136° apart)"}, "shortest_distances_of_other_pairs_Å": {"Li–P": 2.88, "Li–Yb": 3.47}, "lowest_mixture_of_other_formulas": [{"formula": "YbP3O9", "space_group": "Cc", "share_of_atoms": 0.722, "formation_energy_eV_per_atom": -2.627, "structure_is_by_analogy": true}, {"formula": "LiPO3", "space_group": "P2/c", "share_of_atoms": 0.278, "formation_energy_eV_per_atom": -2.458}], "energy_above_that_mixture_meV_per_atom": -10}, "measured": ["Measured at an unlisted temperature: a = 16.194 Å, b = 7.024 Å, c = 9.498 Å and β = 125.91° (Acta Crystallographica E, 2004; COD 2203970). The relaxed volume is 0.4% smaller. In the measured cell, the relaxed fractional coordinates put every atom within 0.03 Å of its measured place.", "Measured: volume 12.15 Å³/atom (293 K, diffraction)."], "structure": {"cell": {"a": 16.169, "b": 7.014, "c": 9.499, "beta": 125.98}, "sites": [["Li", "4e", 0, 0.2067, 0.25], ["Yb", "4e", 0, 0.702, 0.25], ["P", "8f", 0.1365, 0.0528, 0.1573], ["P", "8f", 0.1454, 0.3496, 0.5969], ["O", "8f", 0.0642, 0.0039, 0.2018], ["O", "8f", 0.0693, 0.4178, 0.4156], ["O", "8f", 0.1122, 0.2172, 0.0398], ["O", "8f", 0.1269, 0.3807, 0.7311], ["O", "8f", 0.1557, 0.1254, 0.5765], ["O", "8f", 0.2451, 0.0783, 0.3406]], "relaxed_in": "r²SCAN", "before_relaxation": {"source": "a measured one from the Crystallography Open Database", "space_group": "C2/c", "cell": {"a": 16.194, "b": 7.024, "c": 9.498, "beta": 125.91}, "sites": [["Li", "4e", 0, 0.206, 0.25], ["Yb", "4e", 0, 0.7038, 0.25], ["P", "8f", 0.1374, 0.0503, 0.1582], ["P", "8f", 0.1456, 0.3517, 0.5973], ["O", "8f", 0.0647, 0.0013, 0.202], ["O", "8f", 0.0696, 0.4192, 0.4164], ["O", "8f", 0.1127, 0.2148, 0.0403], ["O", "8f", 0.1279, 0.3836, 0.7323], ["O", "8f", 0.1558, 0.1283, 0.5772], ["O", "8f", 0.2453, 0.0757, 0.3413]]}}, "notes_on_the_results": {"notes": ["One compound that might be among its lowest competing phases, YbP₃O₉ (space group R-3, with 104 atoms in its primitive cell), went uncalculated, so the energy above the hull may be too low.", "The lowest orders that were compared lie within 1 meV per magnetic atom of each other, so in this method the crystal would order only below about 10 K, if at all, unless other pairs of spins couple more strongly.", "The relaxed crystal is itself among the listed phases, one from the Materials Project, and the Materials Project or the COD lists a sample in its space group.", "The magnetic order is undecided, since the lowest states are too close to rank with confidence.", "The band gap is direct, at a point near k = (0, 0.37, 0). Both edges of the gap belong to the minority spin. The conduction bands are as low at the zone-boundary point k = (0.5, 0.5, −0.5), to within 0.01 eV. Here k is in the reciprocal axes of the conventional cell."]}, "run_times": {"relaxation_and_ground_state": ["The learned potential PET-MAD, first guess at the structure, which DFT may not use (36 atoms): 17 s on 4 vCPUs (AMD EPYC).", "r²SCAN single point, 14 runs (spin-polarised): from 13 s (36 atoms, 16 k-points, light settings) to 5.3 min (36 atoms, 96 k-points) on 16 vCPUs (AMD EPYC), summing to 16 min.", "r²SCAN single point (36 atoms, 16 k-points, light settings): 25 s on 4 vCPUs (AMD EPYC).", "r²SCAN relaxation (36 atoms, 45 k-points, spin-polarised, 9 steps): 4.5 min on 16 vCPUs (AMD EPYC).", "r²SCAN single point with band energies, 3 runs (36 atoms, spin-polarised): from 54 s (16 k-points, bands at 18 k-points) to 2.5 min (96 k-points, bands at 77 k-points) on 16 vCPUs (AMD EPYC), summing to 5.7 min.", "r²SCAN+SOC single point with band energies, 2 runs (36 atoms, 16 k-points): 9.9 min (bands at 18 k-points) and 38 min (with a search for the band edges over many further k-points) on 16 vCPUs (AMD EPYC).", "Together these used 20 vCPU-hours."]}}